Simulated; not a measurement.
{"formula": "Mg3IrGa3Ge2", "space_group": "P-62m", "property": "plasma frequency and Fermi velocity", "method": {"name": "r²SCAN", "program": "The DFT code and BoltzTraP2 26.3.1", "known_error": "In our tests on 28 metals, its plasma frequencies missed the measured ones by 13% in the median and were mostly too high, most of all in the magnets Fe and FeSn, at 1.7 and 2.6 times the measured."}, "notes": ["BoltzTraP2 interpolated the bands from 288 irreducible k-points. The sums over the Fermi surface are at 300 K, without spin–orbit coupling. The plasma frequency is Drude's, unscreened. All electrons are taken to have one mean free path λ, which isn't calculated. Correlations that make electrons heavier are left out."], "structure": {"cell": {"a": 6.798, "c": 3.937}, "sites": [["Mg", "3f", 0.3965, 0, 0], ["Ir", "1a", 0, 0, 0], ["Ga", "3g", 0.7554, 0, 0.5], ["Ge", "2d", "1/3", "2/3", 0.5]], "relaxed_in": "r²SCAN", "starting_structure": "a calculated one from the Alexandria database"}, "values": {"plasma_frequency_eV": 5.42, "rms_fermi_velocity_1e5_m_per_s": 7.16, "resistivity_times_mean_free_path_1e-16_ohm_m2": 12.9, "lowest_plasma_frequency_eV": 5.1, "highest_plasma_frequency_eV": 6.02, "resistivity_times_mean_free_path_along_best_axis_1e-16_ohm_m2": 11.0, "resistivity_times_mean_free_path_along_worst_axis_1e-16_ohm_m2": 14.1}, "ground_state": {"method": "r²SCAN", "program": "dft", "energy_above_hull_meV_per_atom": 39, "magnetic_order": "none"}, "notes_on_the_results": {"notes": ["The plasma frequency is 5.10 eV in the ab plane and 6.02 along c, with a root mean square of 5.42. On their own k-mesh, these sums have 0.38 states per eV and atom at the Fermi level.", "The resistivity times λ is 14.1 × 10⁻¹⁶ Ω m² in the ab plane and 11.0 along c, with a harmonic mean of 12.9."]}, "run_times": {"this_property": ["r²SCAN single point with band energies, 2 runs (9 atoms, 360 k-points): 24 s (bands at 56 k-points) and 32 s (bands at 126 k-points) on 4 vCPUs (AMD EPYC).", "r²SCAN single point with band energies, 3 runs (9 atoms, 360 k-points): from 12 s (bands at 288 k-points) to 22 s (bands at 320 k-points) on 16 vCPUs (AMD EPYC), summing to 55 s.", "BoltzTraP2, band interpolation and Boltzmann transport, 3 runs (9 atoms, 4 bands): from 8 s (56 irreducible k-points) to 9 s (288 irreducible k-points) on 4 vCPUs (AMD EPYC), summing to 26 s.", "Together these used 20 vCPU-minutes."]}}